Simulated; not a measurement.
{"formula": "Zr2NiRuSb2", "space_group": "I-42d", "property": "refractive index and optical absorption", "method": {"name": "r²SCAN by independent particles, moved to HSE06's gap, without excitons, local fields, phonons or spin–orbit coupling", "program": "dft", "known_error": "In our tests on 54 crystals with direct gaps over 1.2 eV, it missed the refractive index measured below the gap by 3% on average, while Abbe numbers were about a quarter too high, and absorption near the edge was often only half the measured."}, "notes": ["If p, d or f levels of Sb form a band edge, spin–orbit coupling mixes them, which can brighten a weak or forbidden transition, though not one that parity forbids, and can shrink the spread between polarisations.", "The onsets share the error of HSE06's gap. In our tests on eight compounds of Cr, Fe, Co or Ni without moments, HSE06's gap was always wider than the measured one, by 0.5 to 2.3 eV, about as much as it lay above plain r²SCAN's."], "caution": "Some of these results are doubtful; see the notes after them.", "structure": {"cell": {"a": 6.215, "c": 12.415}, "sites": [["Zr", "8d", 0.2473, 0.25, 0.125], ["Ni", "4a", 0, 0, 0], ["Ru", "4b", 0, 0, 0.5], ["Sb", "8d", 0.7535, 0.25, 0.125]], "relaxed_in": "r²SCAN", "starting_structure": "a calculated one from the Open Quantum Materials Database"}, "values": {"refractive_index_at_long_wavelengths": 4.08, "electronic_permittivity": 16.7, "refractive_index_at_589_nm": 5.33, "refractive_index_at_589_nm_by_polarisation": {"across c": 5.15, "along c": 5.66}, "birefringence_at_long_wavelengths": 0.009, "birefringence_at_589_nm": 0.505, "abbe_number": null, "onset_of_direct_absorption_at_1_per_μm_eV": 1.49, "onset_above_band_gap_eV": 0.66, "onset_of_direct_absorption_at_10_per_μm_eV": 1.94, "direct_absorption_at_589_nm_per_μm": 15, "efficiency_of_an_ideal_solar_cell_0.5_μm_thick_by_direct_absorption_percent": 15.8}, "ground_state": {"method": "r²SCAN", "program": "dft", "energy_above_hull_meV_per_atom": 0, "magnetic_order": "none"}, "notes_on_the_results": {"notes": ["Every transition is moved up by 0.23 eV, which makes the least direct gap 1.13 eV, as in HSE06. The band gap in HSE06 is 0.84 eV, and without phonons nothing is absorbed between the two.", "The transition across r²SCAN's least direct gap, at Γ, is forbidden or nearly so: its Kane energy 2|p|²/m is under 0.01 eV. The first transition at that point whose mean Kane energy is 1 eV or more lies 1.21 eV higher.", "Direct absorption that is under 1 per μm, but can still matter in a thick piece, begins at the least direct gap of 1.13 eV.", "Some polarisation reaches 1 per μm at 1.44 eV, and at 1.63 eV all of them do, a spread of 0.19 eV. By axis, it is first reached at 1.44 eV across c and 1.63 eV along c.", "Up to 8 eV, the mean ε₂, smoothed, has a peak of 27 at 2.6 eV.", "Light of 589 nm lies above the direct gap, so the index there is the real part of a complex one, which we haven't tested and which can change fast with the wavelength. The mean index rises by 0.5497 from 656 to 486 nm, for an Abbe number of 7.9, which doesn't count, since the crystal absorbs at or near those wavelengths.", "Sunlight (AM1.5G) offers 52.6 mA/cm² above the band gap of 0.84 eV, of which a film 500 nm thick on a mirror, with no reflection at its front, absorbs 31.9 by direct transitions. With only the radiative loss of a perfect absorber with that gap, a film's efficiency would be 15.8%.", "The remaining notes are on the crystal's structure and ground state.", "Without spin–orbit coupling, a narrow gap in r²SCAN of a compound of Sb, Te, Hg or Tl can be too wide as well as too narrow."]}, "run_times": {"this_property": ["HSE06 single point with band energies (12 atoms, 75 k-points, bands at 6 k-points): 67 s on 16 vCPUs (AMD EPYC).", "r²SCAN single point with independent-particle optics, 2 runs (12 atoms, 147 k-points): 36 s (1 k-point for the optics, 58 empty bands) and 11 min (87 empty bands) on 4 vCPUs (AMD EPYC).", "Together these used 66 vCPU-minutes."]}}